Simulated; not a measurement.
{"film": "amorphous In–Ga–Zn oxide (In:Ga:Zn = 3:2:1)", "defect": "one added Cl", "series": "Added Cl atoms in amorphous In–Ga–Zn oxide (In:Ga:Zn = 3:2:1), from site to site", "method": "Plane-wave PAW DFT in our DFT code, at the one k-point (¼, ¼, ¼) and at the film's own fixed lattice. r²SCAN found the structures, with the middle of a smooth cutoff at 330 eV in the searches and then at 540 eV. HSE06, DD-PBE0 and HISS are single points at those structures, at 510 eV. DD-PBE0 has 1/ε∞ = 0.267 of exact exchange, by the film's calculated ε∞, and HISS is a double range-separated hybrid. An even number of electrons was relaxed without spin, and then tested for a lower magnetic state in r²SCAN, but not in the hybrids. \"HSE06, relaxed\" is no single point, but has each structure converged again in HSE06. At each charge DFT relaxed starting structures about the site. Where a first round of those gave a form of the wanted sort, with an even number of electrons, a learned potential proposed more. The lowest form of that sort was taken, which needn't be the lowest in the cell. Where hops were searched, it then settled, step by step, into any lower minimum that it reaches with its charge kept, either over less than 0.2 eV or, if that minimum is no hop away, by a way no higher than its lowest hop. The film wasn't annealed about it. Only the ion Cl⁻ was searched, between the film's atoms or in the place of an O that it pushes out. The first starts lay within about 3.5 Å of the chosen O, and were followed wherever they relaxed to. A formation energy has the Fermi level at the same method's conduction edge, counts Cl from ½Cl₂ at rest, and has Kumagai and Oba's correction for a charge's images. The edges are from a 2×2×2 mesh through Γ. Electrons that spread over more than a quarter of the atoms are the band's, and give no value. Atoms' charges and spins, lengths and harmonic wavenumbers are r²SCAN's, the last with all but the defect's own atoms held. A free energy adds the ideal gases, those atoms' modes and an O₂'s spin states, less the chosen O's three modes for each O of the film that those atoms include or replace, and no other change in the film's vibrations or edges. To see whether the glass itself had relaxed, each of r²SCAN's forms was undone and relaxed, which can miss a gain. A form one hop away wasn't, and may include one. It's the end of a hop that was recorded, and others may end lower. In, Ga and Zn count as bonded to O, F or N within 2.65, 2.35 and 2.5 Å, and to Cl within 0.35 more. Two anions are bonded within 2.1 Å, or 2.3 with Cl. A metal's count of O leaves out an added O₂. Its bond to O is broken or made if it passes that length by 0.15 Å on both sides. Coordinates are in Å from the middle of the defect's anions, or from the O that has most of a lone hole, as are a form's distances to the chosen site and to other forms. The film's change leaves out any atom that is added or taken out, with its bonds.", "film's_making": "The film is modelled by 8 cubic, periodic and stoichiometric cells of 174 atoms, with no surface and no hydrogen of their own. A learned potential cooled each from a melt, at 10 K/ps from 1,900 to 700 K, at no pressure. r²SCAN relaxed the cells to zero pressure, though a cube keeps a shear stress of about 1 GPa, and aged them: it put a vacancy (neutral, and +2) or a proton at each O, or a hydride beside each metal atom, relaxed, undid that and relaxed again, and kept any form that was over 0.04 eV lower with no O–O or metal–metal bond. A wider search can still find lower ones. A sputtered or ALD film isn't made so, and its structure may differ.", "known_errors": "At 30 sites of ten such defects in three compositions, r²SCAN's search was repeated with up to twice the starts and other random shakes. Of their 55 forms, 51 kept their energy within 0.05 eV. The other four differed by 0.3 to 0.5 eV (20 to 35% of r²SCAN's mean gap), two each way, so a search can miss a lower form. In cells four times as large, relaxed again in r²SCAN at the lower cutoff and with no new search, 55 formation energies moved by 0.13 eV, and 39 levels by 0.12 (root mean squares; both about 9% of that gap). Those of charged added O, of two holes and of two trapped electrons moved by up to 0.5. At the same structures, 16 r²SCAN levels differed in VASP by 0.04 eV, and 47 formation energies by 0.08 (root mean squares; 3 and 6% of that gap).", "lab_check": "No energy or level of this defect in an amorphous film was compared with a measurement, so those and their trends with composition are unchecked. In crystals, the enthalpies of making ZnCl₂, GaCl₃ and InCl₃ from their metals' oxides and Cl₂, with O₂ given off, were compared with measured ones, at 298 K and with r²SCAN's harmonic modes. HSE06's were 0.06 eV off for each Cl (a root mean square; 25% of these small enthalpies), within our bar of 0.2 eV, r²SCAN's 28%, DD-PBE0's 24% and HISS's 9%. HSE06's changes between metals were off by 12% of the measured changes, within our bar of 50%. None has dispersion, which would lower these open crystals, so errors may cancel there. HSE06's gap of amorphous InGaZnO₄ is 21% under measured ones, and DD-PBE0's and HISS's are 8 to 9% over.", "cell": {"atoms": "In36 Ga24 Zn12 O102", "side_Å": 12.98, "film's_density_g/cm³": 6.15}, "site": "cell 5, site 73, an O that was chosen at random, apart from its cell's others", "cell's_gap_eV": {"r²SCAN": 1.36, "HSE06": 2.47, "DD-PBE0": 3.33, "HISS": 3.4, "HSE06, relaxed": 2.52}, "calculated_static_permittivity_in_the_correction": 14.0, "charges": [{"charge": "−1", "starting_structures": "54", "it_is": "a chloride ion", "its_anions": [{"atom": "Cl", "its_metals_(and_how_many_O_each_has)": "Zn at 2.29 Å (3 O), Ga at 2.57 Å (4 O)", "Bader_charge_e": -0.66}], "from_the_chosen_site_Å": 4.09, "film's_change": {"furthest_move": "O by 1.58 Å", "move_over_0.5_Å": "5 O, 2 In and 1 Zn", "bonds_broken": "3 In–O, 1 Ga–O and 2 Zn–O", "bonds_made": "4 In–O and 2 Ga–O"}, "atoms_within_3.5_Å_xyz": "Cl 0.00 0.00 0.00; Zn -0.98 1.98 0.62; Ga 0.68 -2.21 1.13; Ga -2.17 -1.44 0.87; O -0.78 -1.70 2.14; O 1.18 -2.53 -0.70; O 1.89 1.64 -1.57; O -1.13 2.46 -1.26; O -3.01 -0.31 -0.37; Zn -2.41 1.10 -1.70; Ga 1.08 -1.85 -2.52; O 2.40 -1.82 1.64; Ga 0.44 2.66 -2.13; O -2.62 1.55 1.68", "its_own_atoms'_wavenumbers_cm⁻¹": [276, 200, 109], "formation_energy_eV": {"r²SCAN": 0.06, "HSE06": 0.22, "DD-PBE0": -0.18, "HISS": -0.32, "HSE06, relaxed": 0.18}, "of_which_the_images'_correction_in_r²SCAN_eV": 0.06, "to_add_for_a_free_energy_eV": {"against": "1 bar of Cl₂"}}], "note_on_the_runs": "A run of rough relaxations has up to four, with the time of all and the steps of the longest.", "run_times": ["rough r²SCAN relaxations of a search, in our DFT code, 18 runs (174 to 175 atoms): 57 to 2,121 s each on 4 vCPUs (AMD EPYC, Intel Xeon).", "relaxations with a learned potential, and not DFT (175 atoms): 7 s on one shared H100.", "r²SCAN relaxation and single point, in our DFT code, 3 runs (174 to 175 atoms): 168 to 610 s each on 8 vCPUs (AMD EPYC, Intel Xeon).", "single points in HSE06, DD-PBE0, HISS, with the search for lower states, in our DFT code (175 atoms): 1,067 s on 16 vCPUs (AMD EPYC).", "HSE06 relaxation and single point, in our DFT code (175 atoms): 628 s on 16 vCPUs (AMD EPYC).", "r²SCAN force constants by finite differences, in our DFT code, 2 runs (174 to 175 atoms): 215 to 272 s each on 8 vCPUs (AMD EPYC).", "the molecule Cl₂ in each method, with its modes, in our DFT code (2 atoms): 168 s on 8 vCPUs (AMD EPYC).", "single points in HSE06, DD-PBE0, HISS, with the search for lower states, in our DFT code (174 atoms): 41 s on one H100.", "HSE06 relaxation and single point, in our DFT code (174 atoms): 25 s on one H100.", "single points in r²SCAN, HSE06, DD-PBE0, HISS, with the search for lower states, in our DFT code (174 atoms): 139 s on one H100.", "single points in HSE06, with the search for lower states, in our DFT code (174 atoms): 41 s on one H100."]}